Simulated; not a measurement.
{"formula": "LiCoCl3", "space_group": "P2_1/m", "property": "relaxed structure and formation energy", "method": {"name": "r²SCAN+U+rVV10 (U = 2.3 eV on Co)", "program": "dft", "known_error": "On oxides and halides with a U in our tests, it missed measured formation enthalpies by 0.03 eV per atom and volumes by 2% on average. Its competing phases and elements may have used any of our builds. Put on one zero, their energies agreed within 0.13 meV per atom in nine of ten, but about one magnetic run in fifty ended in another state."}, "notes": ["A learned potential took the relaxation's first steps, and DFT finished it. No distortion of lower symmetry was looked for, except any that an order of spins or orbitals brings, so the crystal may be unstable against one.", "The hull is built from a list of measured and predicted phases of these elements, in the same method. Most of those were relaxed by a learned potential and then loosely by DFT, which in a few left the potential's cell as it was.", "The energies of the metals with a U, and of O₂, F₂ and Cl₂, each have a shift that is fitted to measured formation enthalpies.", "A label such as Cl1 counts that element's sites, in the structure's order.", "The formation energy is relative to bcc Li, Co's fitted energy and Cl₂'s fitted energy.", "Our list of phases has no other structure of this formula, so none was compared.", "Its gap is called direct or indirect in the zone of the magnetic cell, which is twice as large as the crystal's primitive cell and folds its bands.", "In our tests on five chlorides and bromides, the gap in r²SCAN with a U was up to 1.5 eV too narrow.", "r²SCAN+U+rVV10 can choose the wrong magnetic order, or give one to a crystal that really has none."], "caution": "Some of these results are doubtful; see the notes after them.", "values": {"formation_energy_eV_per_atom": -1.402, "energy_above_hull_meV_per_atom": 62, "band_gap_eV": 3.48, "gap_is_direct": false, "least_direct_gap_eV": 3.49, "density_g_per_cm3": 2.56, "volume_Å3_per_atom": 22.36, "magnetic_order": "antiferromagnetic", "kind_of_order_is_decided_in_this_method": true, "net_moment_μB_per_formula_unit": 0.0, "dimensions_of_bonding": 2, "is_polar": false, "nearest_neighbours_Å": {"Co–Cl": 2.25, "Li–Cl": 2.41}, "neighbours": {"Li": "5 Cl (2 at 2.41, 1 at 2.48 and 2 at 2.56 Å) [LiCl₅ square pyramid]", "Co": "4 Cl (1 at 2.25, 1 at 2.28 and 2 at 2.29 Å) [CoCl₄ tetrahedron]", "Cl1": "1 Co at 2.28 Å and 3 Li (1 at 2.48 and 2 at 2.56 Å)", "Cl2": "1 Co at 2.25 Å and 2 Li at 2.41 Å", "Cl3": "2 Co at 2.29 Å (106° apart)"}, "shortest_distances_of_other_pairs_Å": {"Li–Li": 3.62, "Co–Co": 3.65}, "lowest_mixture_of_other_formulas": [{"formula": "CoCl2", "space_group": "R-3m", "share_of_atoms": 0.6, "formation_energy_eV_per_atom": -1.06, "structure_is_from": "the Materials Project"}, {"formula": "LiCl", "space_group": "Fm-3m", "share_of_atoms": 0.4, "formation_energy_eV_per_atom": -2.07, "structure_is_from": "the Materials Project"}], "energy_above_that_mixture_meV_per_atom": 62}, "structure": {"cell": {"a": 7.041, "b": 3.653, "c": 8.849, "beta": 100.72}, "sites": [["Li", "2e", 0.1817, 0.25, 0.1314], ["Co", "2e", 0.2949, 0.25, 0.6951], ["Cl", "2e", 0.068, 0.25, 0.8486], ["Cl", "2e", 0.5908, 0.25, 0.8446], ["Cl", "2e", 0.7467, 0.25, 0.4639]], "relaxed_in": "r²SCAN+U+rVV10 (U = 2.3 eV on Co)", "before_relaxation": {"source": "a calculated one from the Alexandria database", "space_group": "P2_1/m", "cell": {"a": 7.086, "b": 3.676, "c": 9.878, "beta": 97.5}, "sites": [["Li", "2e", 0.1734, 0.25, 0.1212], ["Co", "2e", 0.3053, 0.25, 0.7197], ["Cl", "2e", 0.0835, 0.25, 0.8667], ["Cl", "2e", 0.6015, 0.25, 0.8317], ["Cl", "2e", 0.7396, 0.25, 0.4159]]}}, "notes_on_the_results": {"notes": ["The crystal's relaxation moved far from the starting structure.", "Through its 5 Cl, Li shares edges with 4 Li, and corners with 5 Co. Through its 4 Cl, Co shares corners with 5 Li and 2 Co (Co–Cl–Co 106°).", "The strongest bonds, judged by their lengths, form layers, and the shortest contact between those is Cl–Cl at 3.72 Å.", "Occupations of the d shells' natural orbitals, out of 1 for each spin, with U = 2.3 eV on Co: Co, majority 1.00 × 4, 0.99 and minority 0.99 × 2, 0.11, 0.10 × 2.", "The electrons with a U may settle in several states, and this is the lowest that a search found in this cell."]}, "run_times": {"relaxation_and_ground_state": ["The learned potential PET-OMat, first guess at the structure, which DFT may not use (10 atoms): 8 s on 4 vCPUs (Intel Xeon).", "r²SCAN+U+rVV10 single point, 16 runs: from 6 s (10 atoms, 30 k-points, light settings) to 21 s (20 atoms, 18 k-points, spin-polarised, light settings) on 4 vCPUs, summing to 3.4 min.", "r²SCAN+U+rVV10 single point, 10 runs (spin-polarised, light settings): from 7 s (20 atoms, 18 k-points) to 35 s (20 atoms, 36 k-points) on 16 vCPUs, summing to 2.4 min.", "r²SCAN+U+rVV10 search for the lowest filling of the orbitals, 2 runs (spin-polarised, light settings): 41 s (20 atoms, 9 k-points) and 57 s (10 atoms, 12 k-points) on 4 vCPUs (AMD EPYC).", "r²SCAN+U+rVV10 relaxation, 5 runs (spin-polarised): from 11 s (10 atoms, 48 k-points, 2 steps) to 54 s (20 atoms, 100 k-points, 4 steps) on 16 vCPUs, summing to 2.1 min.", "r²SCAN+U+rVV10 single point with band energies, 3 runs (20 atoms, 100 k-points, spin-polarised): from 25 s (bands at 15 k-points) to 73 s (bands at 108 k-points) on 16 vCPUs (AMD EPYC), summing to 2.2 min.", "Together these used 2.1 vCPU-hours."]}}